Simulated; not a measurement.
{"series": "Pt through openings in monolayer 1T-HfS₂", "what_changes": "the opening", "about": "These values are gathered from the members' own records, and the series may have further members that aren't given here. A pair of members is compared in the methods that have both. The methods disagree on it if two put it in opposite orders, each by more than any stated margin, and it's otherwise too close to tell if one is within that margin. Signs are counted likewise. A percentage is null where the mean size is within the margin. Agreement between methods doesn't show that they're right.", "quantities": [{"quantity": "the barrier for one neutral atom to pass through, from where it lands on the upper face (0 where it falls into the opening; a low one can hide a deep trap, as it leaves out the energy to get away), in eV", "methods_and_checks": ["Plane-wave PAW DFT in our DFT code, on a neutral, free-standing sheet. r²SCAN+rVV10 (in TaS₂ and NbS₂, rev-vdW-DF2) relaxed the minima and paths, which the learned potential PET-MAD-S 1.6 proposed, and the other functionals are single points at its structures. The barriers are unchecked, as we found no measured one for a metal's passage through a known opening. Against related measurements, mostly on supported sheets or bulk crystals, r²SCAN+rVV10 missed two of our marks. Taking a top under the free atom's energy plus 0.3 eV as passable, it gave 4 of 5 reported outcomes (3 of them inferred with DFT's help), but not the only one that was blocked, Au at bilayer silica. For K on graphene it gave a binding 46% (0.46 eV) stronger, and a height just over 7% lower, than those on graphite, against marks of 25% and 7%. It met our marks on 6 bond lengths in graphene's holes (1.2% off on average; 4 are EXAFS fits of N-doped carbon powders) and on adatoms' sites and magnetism (5 of 6 right, but not Co's site). The search can miss a lower path or minimum. A second one, with other random starts and twice the effort, moved 5 of 58 random cases' barriers by over 0.1 eV: one down by 0.4 eV (53%), and four up by 8 to 14%. Another learned potential led DFT to a barrier over 0.1 eV lower in 2 of 27 (by 4 to 5%), and to such a deeper minimum in 1 of 28 (by 7% of its binding). Cells about twice as large moved 10 barriers by 0.05 eV on average (1.5% of their mean, but 45% of the smallest), and their binding energies by up to 7%, though the cases that depend most on the k-mesh weren't among them. In 4 cases VASP, on the same structures, differed by up to 0.02 eV in the barrier (at most 8%) and up to 0.13 eV in the binding energy (29% of that one)."], "members": [{"member": "no defect", "note": "The finer k-mesh moved r²SCAN+rVV10's barrier from 2.02 to 2.36 eV, so it probably depends on the cell's size too.", "r²SCAN+rVV10": 2.36, "HSE06+rVV10": 2.51, "rev-vdW-DF2": 2.15, "RPBE": 2.27}, {"member": "one S vacancy in the upper face", "r²SCAN+rVV10": 2.96, "HSE06+rVV10": 2.97, "rev-vdW-DF2": 2.89, "RPBE": 3.15}, {"member": "two S vacancies, one in each face and as close as they can be", "note": "In r²SCAN+rVV10 the opening holds the atom 3.0 eV more tightly than the perfect sheet does, so getting away costs more than passing.", "r²SCAN+rVV10": 1.44, "HSE06+rVV10": 1.45, "rev-vdW-DF2": 1.41, "RPBE": 1.6}], "agreement": {"margin": 0.1, "all methods": {"on_each_member's_sign": {"agree": 3, "disagree": 0}, "on_each_pair's_order": {"agree": 3, "disagree": 0}}, "HSE06+rVV10 against r²SCAN+rVV10": {"on_each_member's_sign": {"agree": 3, "disagree": 0}, "on_each_pair's_order": {"agree": 3, "disagree": 0}, "mean_difference": 0.0567, "mean_absolute_difference_as_percent_of_the_mean_size": 2.5, "mean_absolute_difference_in_changes_between_members_as_percent_of_their_mean_size": 9.2}, "rev-vdW-DF2 against r²SCAN+rVV10": {"on_each_member's_sign": {"agree": 3, "disagree": 0}, "on_each_pair's_order": {"agree": 3, "disagree": 0}, "mean_difference": -0.103, "mean_absolute_difference_as_percent_of_the_mean_size": 4.6, "mean_absolute_difference_in_changes_between_members_as_percent_of_their_mean_size": 11.8}, "RPBE against r²SCAN+rVV10": {"on_each_member's_sign": {"agree": 3, "disagree": 0}, "on_each_pair's_order": {"agree": 3, "disagree": 0}, "mean_difference": 0.0867, "mean_absolute_difference_as_percent_of_the_mean_size": 6.5, "mean_absolute_difference_in_changes_between_members_as_percent_of_their_mean_size": 18.4}}}, {"quantity": "the atom's binding energy in the deepest minimum that was found at the opening with the sheet's atoms in their places, from the free atom (positive where it binds), in eV", "methods_and_checks": ["Plane-wave PAW DFT in our DFT code, on a neutral, free-standing sheet. r²SCAN+rVV10 (in TaS₂ and NbS₂, rev-vdW-DF2) relaxed the minima and paths, which the learned potential PET-MAD-S 1.6 proposed, and the other functionals are single points at its structures. The barriers are unchecked, as we found no measured one for a metal's passage through a known opening. Against related measurements, mostly on supported sheets or bulk crystals, r²SCAN+rVV10 missed two of our marks. Taking a top under the free atom's energy plus 0.3 eV as passable, it gave 4 of 5 reported outcomes (3 of them inferred with DFT's help), but not the only one that was blocked, Au at bilayer silica. For K on graphene it gave a binding 46% (0.46 eV) stronger, and a height just over 7% lower, than those on graphite, against marks of 25% and 7%. It met our marks on 6 bond lengths in graphene's holes (1.2% off on average; 4 are EXAFS fits of N-doped carbon powders) and on adatoms' sites and magnetism (5 of 6 right, but not Co's site). The search can miss a lower path or minimum. A second one, with other random starts and twice the effort, moved 5 of 58 random cases' barriers by over 0.1 eV: one down by 0.4 eV (53%), and four up by 8 to 14%. Another learned potential led DFT to a barrier over 0.1 eV lower in 2 of 27 (by 4 to 5%), and to such a deeper minimum in 1 of 28 (by 7% of its binding). Cells about twice as large moved 10 barriers by 0.05 eV on average (1.5% of their mean, but 45% of the smallest), and their binding energies by up to 7%, though the cases that depend most on the k-mesh weren't among them. In 4 cases VASP, on the same structures, differed by up to 0.02 eV in the barrier (at most 8%) and up to 0.13 eV in the binding energy (29% of that one)."], "members": [{"member": "no defect", "note": "The finer k-mesh moved r²SCAN+rVV10's barrier from 2.02 to 2.36 eV, so it probably depends on the cell's size too.", "r²SCAN+rVV10": 4.63, "HSE06+rVV10": 4.49, "rev-vdW-DF2": 4.61, "RPBE": 3.59}, {"member": "one S vacancy in the upper face", "r²SCAN+rVV10": 7.63, "HSE06+rVV10": 7.33, "rev-vdW-DF2": 7.2, "RPBE": 6.16}, {"member": "two S vacancies, one in each face and as close as they can be", "r²SCAN+rVV10": 7.62, "HSE06+rVV10": 7.23, "rev-vdW-DF2": 7.36, "RPBE": 6.29}], "agreement": {"margin": 0.1, "all methods": {"on_each_member's_sign": {"agree": 3, "disagree": 0}, "on_each_pair's_order": {"agree": 2, "disagree": 0, "too_close_to_tell": 1}}, "HSE06+rVV10 against r²SCAN+rVV10": {"on_each_member's_sign": {"agree": 3, "disagree": 0}, "on_each_pair's_order": {"agree": 2, "disagree": 0, "too_close_to_tell": 1}, "mean_difference": -0.277, "mean_absolute_difference_as_percent_of_the_mean_size": 4.2, "mean_absolute_difference_in_changes_between_members_as_percent_of_their_mean_size": 8.3}, "rev-vdW-DF2 against r²SCAN+rVV10": {"on_each_member's_sign": {"agree": 3, "disagree": 0}, "on_each_pair's_order": {"agree": 2, "disagree": 0, "too_close_to_tell": 1}, "mean_difference": -0.237, "mean_absolute_difference_as_percent_of_the_mean_size": 3.6, "mean_absolute_difference_in_changes_between_members_as_percent_of_their_mean_size": 13.7}, "RPBE against r²SCAN+rVV10": {"on_each_member's_sign": {"agree": 3, "disagree": 0}, "on_each_pair's_order": {"agree": 2, "disagree": 0, "too_close_to_tell": 1}, "mean_difference": -1.28, "mean_absolute_difference_as_percent_of_the_mean_size": 19.3, "mean_absolute_difference_in_changes_between_members_as_percent_of_their_mean_size": 14.3}}}]}